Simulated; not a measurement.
{"formula": "Na3Ni2ScO6", "space_group": "C2/m", "property": "magnetic ground state among collinear orders", "method": {"name": "r²SCAN+U (U = 2.4 eV on Ni)", "program": "dft", "known_error": "On oxides and halides with a U in our tests, it told rightly whether a magnet has a net moment or is an antiferromagnet in 158 of 184, missed measured ordered moments by 0.3 μB on average, and gave an order to 10 of 11 that really have none. Its competing phases and elements may have used any of our builds. Put on one zero, their energies agreed within 0.13 meV per atom in nine of ten, but about one magnetic run in fifty ended in another state."}, "notes": ["The moments are spins alone, and a site's is that within a sphere whose radius is about 0.4 of its atom's shortest bond.", "A label such as O1 counts that element's sites, in the structure's order.", "In our tests on oxides, the gap in r²SCAN with a U missed measured ones by 0.5 eV on average, and was about as often too wide as too narrow."], "caution": "Some of these results are doubtful; see the notes after them.", "structure": {"cell": {"a": 5.361, "b": 8.772, "c": 5.674, "beta": 109.94}, "sites": [["Na", "2a", 0, 0, 0], ["Na", "4g", 0, 0.3307, 0], ["Ni", "4h", 0, 0.1664, 0.5], ["Sc", "2d", 0, 0.5, 0.5], ["O", "4i", 0.2115, 0, 0.6947], ["O", "8j", 0.2223, 0.3225, 0.7056]], "relaxed_in": "r²SCAN+U (U = 2.4 eV on Ni)", "starting_structure": "a calculated one from the Alexandria database"}, "values": {"magnetic_order": "antiferromagnetic", "kind_of_order_is_decided_in_this_method": true, "net_moment_μB_per_formula_unit": 0.0, "site_moments_μB": {"Ni": [1.03, -1.03], "O1": [0.08, -0.08], "O2": [0.14, -0.14]}, "list_of_orders": [{"order": "the ground state's order (spins opposed in none of the Ni–Ni pairs at 2.92 Å, all at 3.06 Å, none at 5.58 Å and all at 5.67 Å)", "energy_meV_per_magnetic_atom": -4.6}, {"order": "spins opposed in none of the Ni–Ni pairs at 2.92 Å, all at 3.06 Å, all at 5.58 Å and none at 5.67 Å", "energy_meV_per_magnetic_atom": -4.5}, {"order": "spins opposed in none of the Ni–Ni pairs at 2.92 Å, half at 3.06 Å, half at 5.58 Å and none at 5.67 Å", "energy_meV_per_magnetic_atom": -1.4}, {"order": "spins opposed in all of the Ni–Ni pairs at 2.92 Å, all at 3.06 Å, none at 5.58 Å and all at 5.67 Å", "energy_meV_per_magnetic_atom": -1.4}, {"order": "parallel spins", "energy_meV_per_magnetic_atom": 0}]}, "ground_state": {"method": "r²SCAN+U", "program": "dft", "energy_above_hull_meV_per_atom": 39}, "notes_on_the_results": {"notes": ["By their coarse meshes of k-points, the list's energies can be several meV off.", "Spins are parallel out to 2.92 Å, and opposed in all of the Ni–Ni pairs at 3.06 Å.", "This is the lowest state found from 13 collinear starts. The list's distances and energies, per Ni, are from rougher runs with fewer k-points, on the structure relaxed from parallel spins. With the full k-points, and relaxed only where that promised a gain, this state lies 4.6 meV per Ni below parallel spins. Relaxing this order promised next to no gain, so its structure is the one to which the parallel start relaxed. The list leaves out further states, from −1.3 up.", "The electrons with a U may settle in several states, and this is the lowest that a search found in this cell."]}}